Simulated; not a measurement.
{"formula": "WCl6", "space_group": "R-3", "property": "orbital make-up of the electronic states", "method": {"name": "r²SCAN+rVV10, with Löwdin's projections of the states", "program": "our DFT code", "known_error": "In our tests on 61 crystals, our DFT code and VASP agreed within 0.05 eV on a centre and 1 point on a share nine times in ten, but another choice of orbitals often changes a share by 10 to 60% of itself, and typically moves a centre by 0.1 eV, or by 0.3 for an early metal's d and 0.7 for a metal's p."}, "notes": ["Our DFT code projects the states on free atoms' orbitals, made orthogonal by Löwdin's method, and our own script averages over energy, so counts and shares are approximate.", "A shell's centre is the mean energy of the middle 80% of its filled states, over all its element's atoms, and its marks are the means around their 10% and 90% points. Its count includes its share of the bonds, so a formally empty shell has one too.", "Energies are from the valence-band top, and states are counted down to −17 eV. A shell may have gaps between its marks, so its centre is a mean and needn't be a level. Weight in a distant band can pull a mark far out, and the centre too.", "The shares of the highest filled and the lowest empty state are means over any states that are degenerate with them. Those within 0.3 eV can differ, since a flatter band nearby can outweigh that state.", "The rest of the states lies in shells that aren't named, such as most elements' outer s, or in no orbital, as between the atoms. Most metals' empty p shells aren't projected on, so their neighbours' counts and shares take in part of that weight.", "These states are calculated without spin–orbit coupling, which would split W 5d."], "caution": "The crystal's structure or ground state is in some doubt; see the notes after the results.", "structure": {"cell": {"a": 6.054, "c": 16.627}, "sites": [["W", "3a", 0, 0, 0], ["Cl", "18f", 0.0042, 0.3112, 0.0796]], "relaxed_in": "r²SCAN+rVV10", "starting_structure": "a measured one from the Crystallography Open Database"}, "values": {"filled_shells": {"W 5d": {"electrons_per_atom": 4.2, "centre_eV": null, "lower_mark_eV": null, "upper_mark_eV": -2.6}, "Cl 3p": {"electrons_per_atom": 5.2, "centre_eV": -1.71, "lower_mark_eV": -4.0, "upper_mark_eV": -0.2}}, "shares_within_0.3_eV_of_the_valence_band_top_percent": {"Cl 3p": 99, "W 5d": 1}, "shares_within_0.3_eV_of_the_conduction_band_bottom_percent": {"W 5d": 62, "Cl 3p": 35, "the rest": 3}, "shares_of_the_highest_filled_state_percent": {"Cl 3p": 100}, "shares_of_the_lowest_empty_state_percent": {"W 5d": 66, "Cl 3p": 31, "the rest": 3}}, "ground_state": {"method": "r²SCAN+rVV10", "program": "our DFT code", "energy_above_hull_meV_per_atom": 0, "magnetic_order": "none"}, "notes_on_the_results": {"notes": ["Part of W 5d lies far down, among the s bands, which pull its lower mark down to −10.8 eV, and can pull its centre too, which comes out at −3.98 eV, so neither is given as a value.", "The remaining notes are on the crystal's structure and ground state.", "In our tests on crystals of molecules, so narrow a gap in r²SCAN+rVV10 was typically 25 to 40% narrower than HSE06's."]}, "run_times": {"this_property": ["Our DFT code, r²SCAN+rVV10 single point with density of states (7 atoms, 5×5×5 k-mesh, 11×11×11 k-mesh for the density of states): 10 s on 16 vCPUs (AMD EPYC)."]}}